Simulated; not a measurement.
{"material": "amorphous SiO₂/largely crystalline HfO₂ with an oxide layer of 75% Ge and 25% Ba", "family": "dipole layers between amorphous silica and largely crystalline hafnia", "design": {"dopant": "Ba", "codopant": "Ge", "share": 75}, "added_cations_1e14_per_cm2": {"Ba": 1.81, "Ge": 5.44}, "method": "Learned potentials made this structure. NEP89 quenched the two films, and PET-MAD relaxed them, and then, with every mass set to 25 u, melted the middle of the stack at 5000 K, held it at 3200 K for 4.5 ps, cooled it to 1400 K in 9 ps and then to 100 K, and relaxed it. r²SCAN at 500 eV (PAW, Γ point, dipole correction) then relaxed it for up to 12 steps, towards 0.12 eV/Å. Atoms tagged 0 stayed where the potentials put them, and those tagged 2 moved as one body. The undoped stacks' and crystalline oxides' values were calculated beforehand in the DFT code, with the same PAW files. A threshold shift is the vacuum step of a blank, which is the same stack with a layer of HfO₂, less this stack's.", "check_against_measurements": "This method missed its check: for six elements, differences between mean shifts were 0.32 V off, where 0.25 was allowed and predicting no change gives 0.44. That supports a large change's direction, and not its size. The other quantities are unchecked. No measured shift was compared for Ba. No measured shift was compared for Ge.", "limits": "There is no silicon channel, gate metal or fixed charge, and the layer was put at the interface by hand. The potentials have no explicit long-range electrostatics. PET-MAD's energies favour large dipoles more than r²SCAN's do, so it probably exaggerates differences between layers. The slab's free faces can set its gap. The melt's height is fixed by an assumed volume for each oxide, which the added thickness mostly repeats.", "note": "This is one small glass. Its step scatters from glass to glass by 0.6 to 1.2 V, depending on the layer, so only the mean of many is a prediction. A state's shares are as the DFT code divides it among the atoms, and another division would give other shares.", "zero_of_the_shifts": "The blank only adds HfO₂ to HfO₂, which should shift nothing, yet its vacuum step lies 0.26 ± 0.05 V from that of the stack with no layer, for an unknown cause. So the zero of these shifts is unsure by about that much, and those from the blank were mostly more negative than the measured ones.", "threshold_shift_of_all_cells_V": {"mean": -0.513, "standard_error": 0.077, "cells": 126, "mean_from_the_stack_with_no_layer": -0.243}, "r2SCAN": {"vacuum_step_hafnia_less_silica_eV": -0.349, "slab_gap_eV": 3.841, "highest_filled_state_shares": {"O": 0.94, "Si": 0.0, "Hf": 0.06, "Ge": 0.0, "Ba": 0.0}, "lowest_empty_state_shares": {"O": 0.56, "Si": 0.02, "Hf": 0.21, "Ge": 0.2, "Ba": 0.01}, "threshold_shift_V": -1.291, "largest_force_left_eV_per_angstrom": 0.111, "dopants": {"Ba": {"effective_coordination_number": 5.95, "oxygen_bond_angstrom": 2.77, "share_of_its_oxygens_on_Si": 0.42, "share_of_its_oxygens_on_Hf": 0.5}, "Ge": {"effective_coordination_number": 4.14, "oxygen_bond_angstrom": 1.783, "share_of_its_oxygens_on_Si": 0.22, "share_of_its_oxygens_on_Hf": 0.65}}, "Si_O_Si_bridges": 44, "oxygens_on_one_Si": 8, "O_O_bonds": 0}, "HSE06_on_that_structure": {"vacuum_step_hafnia_less_silica_eV": -0.431, "slab_gap_eV": 4.901}, "structure_from_the_learned_potentials": {"cell_angstrom": [10.5, 10.5, 29.0], "elements": "O O Si O Si O Si O O O O Si O Si O O Si O O O O O O Si O O O O Si O O O Si Si Si O O Si O O Si O Si O O Si Si O O Si O Si Si O Si Si O O O O O O O O O O O Si O O Si Si O O Hf Hf O O O Hf Hf O O O O Hf Hf O Hf O Hf Hf O O O O O O O Hf Hf O O O O O O O O O Hf Hf O O O Hf Hf O O Hf O Hf O O O O Hf O Hf Hf O Hf Hf O O O O O Hf O Hf O O O O O O Ge Ba O Ge O O Ge Ge Ge O O O O O Ge O O O Ba", "tags": "0000110011101101010100000011000010000101101100111010111101000110010010101112212211121221222121112122111121111221121212222122211122211222121212211111111111111111111111", "positions_angstrom": [[2.664, 7.051, 7.339], [5.564, 3.476, 7.81], [6.219, 0.589, 6.84], [2.446, 10.055, 8.75], [4.342, 4.274, 11.628], [4.042, 10.428, 12.203], [6.163, 3.412, 6.31], [1.375, 8.033, 5.306], [9.794, 8.33, 11.546], [6.724, 6.629, 9.916], [6.843, 9.024, 19.407], [8.824, 4.387, 7.128], [4.924, 5.82, 11.658], [7.774, 1.275, 12.199], [7.292, 1.156, 7.952], [9.319, 6.76, 9.608], [5.41, 6.345, 5.816], [4.098, 7.193, 9.635], [6.736, 7.254, 5.507], [0.231, 10.247, 9.988], [0.376, 8.959, 7.557], [8.032, 5.595, 7.808], [9.531, 3.603, 8.368], [0.558, 3.048, 8.39], [3.46, 4.846, 8.388], [6.916, 9.828, 6.106], [5.112, 3.546, 12.808], [7.617, 1.826, 10.653], [0.179, 8.973, 5.959], [4.008, 6.889, 5.122], [3.392, 2.081, 8.41], [5.607, 4.732, 5.492], [0.132, 5.677, 16.355], [7.649, 8.38, 6.298], [3.836, 6.4, 8.266], [9.908, 4.815, 5.987], [5.872, 1.86, 5.843], [9.491, 9.849, 10.931], [5.21, 6.528, 7.415], [1.21, 7.876, 9.802], [1.153, 4.217, 11.356], [7.77, 8.082, 7.908], [5.342, 7.01, 10.664], [0.565, 5.761, 11.24], [9.162, 8.438, 5.66], [3.307, 0.58, 7.788], [7.916, 6.791, 8.845], [6.983, 2.838, 16.395], [10.121, 4.831, 17.7], [0.934, 4.253, 5.882], [2.716, 4.335, 11.766], [4.21, 3.451, 8.674], [7.209, 0.686, 9.543], [6.645, 0.074, 12.408], [1.074, 9.277, 8.978], [5.41, 10.031, 11.465], [0.987, 2.714, 5.26], [4.655, 3.512, 10.23], [1.383, 4.032, 7.411], [1.86, 5.415, 5.248], [4.829, 0.07, 7.536], [1.014, 3.323, 9.962], [8.192, 9.921, 9.936], [2.594, 0.757, 6.333], [7.766, 3.491, 6.328], [9.172, 0.35, 12.188], [0.278, 0.039, 5.453], [2.464, 6.873, 5.719], [5.614, 8.404, 11.442], [0.528, 1.597, 7.642], [0.009, 7.132, 10.599], [1.073, 1.298, 6.112], [4.684, 3.471, 20.269], [10.04, 0.036, 20.105], [1.048, 3.5, 18.541], [2.51, 8.696, 23.457], [1.039, 8.699, 22.064], [10.147, 0.188, 15.527], [9.01, 8.707, 21.856], [2.512, 1.694, 23.457], [8.675, 1.398, 16.335], [7.839, 0.763, 18.174], [5.106, 6.924, 20.285], [1.364, 10.447, 23.878], [6.746, 7.547, 16.189], [2.511, 5.192, 23.454], [10.427, 3.445, 22.341], [4.957, 8.977, 17.616], [7.764, 5.198, 23.441], [3.809, 6.945, 23.827], [5.174, 6.947, 22.351], [3.985, 1.606, 19.753], [3.807, 10.445, 23.832], [8.722, 8.503, 17.732], [0.803, 8.723, 18.579], [10.39, 6.73, 19.892], [9.01, 1.697, 21.859], [4.883, 8.756, 14.362], [1.042, 5.195, 22.058], [5.171, 10.446, 22.354], [3.982, 5.366, 19.714], [5.208, 0.139, 20.301], [4.389, 1.117, 14.853], [2.018, 2.001, 19.439], [3.756, 8.7, 21.871], [2.147, 3.504, 16.977], [7.55, 5.134, 17.645], [2.984, 10.193, 19.396], [9.534, 2.906, 15.238], [6.286, 8.698, 22.058], [5.175, 3.446, 22.351], [8.719, 8.4, 19.661], [10.0, 3.455, 20.116], [6.288, 1.695, 22.064], [5.033, 4.893, 18.058], [10.429, 6.947, 22.34], [4.609, 8.8, 19.538], [9.061, 6.95, 23.809], [6.618, 10.444, 23.876], [7.763, 8.698, 23.443], [9.014, 5.198, 21.856], [3.585, 2.381, 16.227], [1.364, 3.447, 23.878], [9.059, 10.449, 23.82], [3.76, 1.693, 21.87], [10.173, 1.804, 18.029], [6.954, 9.348, 17.366], [2.217, 9.853, 14.307], [7.765, 1.695, 23.447], [10.426, 10.449, 22.344], [3.808, 3.442, 23.827], [1.212, 0.109, 18.66], [8.857, 1.688, 19.639], [6.288, 5.198, 22.057], [6.619, 3.45, 23.872], [1.366, 6.944, 23.872], [7.853, 6.671, 19.974], [9.058, 3.448, 23.812], [8.762, 5.097, 19.436], [3.76, 5.192, 21.871], [6.244, 3.467, 14.437], [1.042, 1.698, 22.062], [6.62, 6.948, 23.871], [1.276, 6.635, 17.0], [0.84, 4.949, 15.071], [7.453, 3.322, 19.264], [4.83, 2.212, 17.912], [7.652, 6.064, 16.178], [7.563, 8.573, 13.905], [9.319, 6.442, 15.759], [1.342, 7.03, 18.782], [7.001, 5.272, 14.743], [7.598, 2.301, 13.385], [6.244, 3.583, 17.884], [1.309, 0.49, 15.274], [3.965, 10.154, 13.993], [4.574, 3.862, 15.476], [5.702, 0.175, 9.997], [1.974, 5.127, 19.313], [1.719, 2.148, 14.645], [0.348, 3.532, 12.605], [0.435, 3.38, 14.366], [3.094, 7.287, 18.944], [7.474, 10.442, 15.712], [2.123, 0.628, 16.845], [4.068, 6.945, 16.077]]}, "structure_after_r2SCAN": {"cell_angstrom": [10.5, 10.5, 29.0], "elements": "O O Si O Si O Si O O O O Si O Si O O Si O O O O O O Si O O O O Si O O O Si Si Si O O Si O O Si O Si O O Si Si O O Si O Si Si O Si Si O O O O O O O O O O O Si O O Si Si O O Hf Hf O O O Hf Hf O O O O Hf Hf O Hf O Hf Hf O O O O O O O Hf Hf O O O O O O O O O Hf Hf O O O Hf Hf O O Hf O Hf O O O O Hf O Hf Hf O Hf Hf O O O O O Hf O Hf O O O O O O Ge Ba O Ge O O Ge Ge Ge O O O O O Ge O O O Ba", "tags": "0000110011101101010100000011000010000101101100111010111101000110010010101112212211121221222121112122111121111221121212222122211122211222121212211111111111111111111111", "positions_angstrom": [[2.664, 7.051, 7.339], [5.564, 3.476, 7.81], [6.219, 0.589, 6.84], [2.446, 10.055, 8.75], [4.383, 4.246, 11.609], [4.054, 10.337, 12.101], [6.163, 3.412, 6.31], [1.375, 8.033, 5.306], [9.82, 8.284, 11.52], [6.731, 6.588, 9.88], [7.036, 8.885, 19.256], [8.824, 4.387, 7.128], [4.97, 5.788, 11.641], [7.816, 1.207, 12.174], [7.292, 1.156, 7.952], [9.342, 6.754, 9.582], [5.41, 6.345, 5.816], [4.104, 7.182, 9.636], [6.736, 7.254, 5.507], [0.253, 10.219, 9.981], [0.376, 8.959, 7.557], [8.032, 5.595, 7.808], [9.531, 3.603, 8.368], [0.558, 3.048, 8.39], [3.46, 4.846, 8.388], [6.916, 9.828, 6.106], [5.16, 3.477, 12.746], [7.664, 1.783, 10.635], [0.179, 8.973, 5.959], [4.008, 6.889, 5.122], [3.392, 2.081, 8.41], [5.607, 4.732, 5.492], [0.272, 5.536, 16.197], [7.649, 8.38, 6.298], [3.836, 6.4, 8.266], [9.908, 4.815, 5.987], [5.872, 1.86, 5.843], [9.516, 9.8, 10.911], [5.21, 6.528, 7.415], [1.234, 7.842, 9.77], [1.198, 4.186, 11.326], [7.77, 8.082, 7.908], [5.363, 6.98, 10.647], [0.578, 5.719, 11.21], [9.162, 8.438, 5.66], [3.307, 0.58, 7.788], [7.932, 6.787, 8.839], [7.101, 2.717, 16.232], [10.27, 4.682, 17.534], [0.934, 4.253, 5.882], [2.758, 4.355, 11.722], [4.21, 3.451, 8.674], [7.243, 0.656, 9.528], [6.662, 0.038, 12.366], [1.09, 9.256, 8.974], [5.448, 9.989, 11.409], [0.987, 2.714, 5.26], [4.683, 3.494, 10.208], [1.383, 4.032, 7.411], [1.86, 5.415, 5.248], [4.829, 0.07, 7.536], [1.057, 3.306, 9.93], [8.223, 9.88, 9.907], [2.594, 0.757, 6.333], [7.766, 3.491, 6.328], [9.2, 0.281, 12.168], [0.278, 0.039, 5.453], [2.464, 6.873, 5.719], [5.697, 8.372, 11.387], [0.528, 1.597, 7.642], [0.041, 7.094, 10.577], [1.073, 1.298, 6.112], [4.868, 3.306, 20.09], [10.187, -0.131, 19.925], [1.187, 3.327, 18.364], [2.669, 8.53, 23.273], [1.199, 8.533, 21.879], [10.23, 0.029, 15.362], [9.17, 8.541, 21.672], [2.671, 1.528, 23.272], [8.788, 1.252, 16.173], [7.973, 0.622, 18.004], [5.278, 6.753, 20.096], [1.524, 10.281, 23.693], [6.882, 7.431, 16.045], [2.67, 5.026, 23.27], [10.587, 3.279, 22.157], [5.109, 8.821, 17.463], [7.924, 5.032, 23.257], [3.968, 6.779, 23.642], [5.333, 6.78, 22.167], [4.134, 1.442, 19.592], [3.967, 10.279, 23.648], [8.886, 8.368, 17.542], [0.965, 8.559, 18.418], [10.567, 6.56, 19.724], [9.17, 1.53, 21.675], [4.933, 8.575, 14.188], [1.202, 5.029, 21.874], [5.331, 10.28, 22.169], [4.136, 5.203, 19.555], [5.372, -0.018, 20.119], [4.457, 0.908, 14.749], [2.177, 1.844, 19.259], [3.916, 8.534, 21.687], [2.227, 3.292, 16.765], [7.691, 5.002, 17.49], [3.146, 10.037, 19.216], [9.672, 2.785, 15.145], [6.445, 8.531, 21.873], [5.334, 3.279, 22.166], [8.908, 8.258, 19.478], [10.157, 3.289, 19.943], [6.448, 1.528, 21.88], [5.169, 4.732, 17.886], [10.589, 6.78, 22.155], [4.776, 8.637, 19.381], [9.22, 6.784, 23.625], [6.777, 10.278, 23.691], [7.922, 8.532, 23.258], [9.173, 5.032, 21.672], [3.716, 2.195, 16.101], [1.523, 3.28, 23.693], [9.219, 10.283, 23.635], [3.92, 1.527, 21.686], [10.318, 1.636, 17.861], [7.11, 9.217, 17.221], [2.257, 9.665, 14.149], [7.925, 1.529, 23.263], [10.585, 10.283, 22.16], [3.968, 3.276, 23.642], [1.367, -0.057, 18.506], [9.014, 1.528, 19.47], [6.448, 5.032, 21.872], [6.778, 3.284, 23.688], [1.526, 6.778, 23.688], [8.042, 6.528, 19.782], [9.218, 3.282, 23.628], [8.923, 4.943, 19.275], [3.919, 5.026, 21.686], [6.346, 3.417, 14.347], [1.201, 1.531, 21.878], [6.779, 6.782, 23.686], [1.415, 6.494, 16.839], [0.993, 4.813, 14.92], [7.613, 3.16, 19.093], [4.985, 2.045, 17.752], [7.801, 5.959, 16.047], [7.604, 8.432, 13.763], [9.465, 6.288, 15.585], [1.504, 6.871, 18.615], [7.094, 5.213, 14.604], [7.693, 2.229, 13.356], [6.385, 3.432, 17.743], [1.39, 0.326, 15.119], [3.997, 9.973, 13.874], [4.675, 3.705, 15.376], [5.74, 0.144, 9.951], [2.151, 4.944, 19.11], [1.821, 1.963, 14.456], [0.41, 3.43, 12.52], [0.571, 3.234, 14.271], [3.255, 7.119, 18.791], [7.574, 10.308, 15.538], [2.234, 0.436, 16.673], [4.188, 6.79, 15.97]]}, "run_times": ["melt and quench of 2 cells with the learned potential PET-MAD, 64 runs (166 atoms): 2,185 to 6,612 s each on 4 vCPUs (AMD EPYC, Intel Xeon).", "r²SCAN relaxation, 128 runs (166 atoms): 106 to 1,053 s each on 16 vCPUs (AMD EPYC, Intel Xeon).", "HSE06 single point, 4 runs (166 atoms): 388 to 528 s each on 16 vCPUs (AMD EPYC)."]}